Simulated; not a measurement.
{"formula": "Ag3NbSe2S2", "space_group": "Cmm2", "property": "lattice thermal conductivity", "of": {"temperature_K": 600}, "method": {"name": "the phonons' Boltzmann equation with three-phonon, four-phonon and isotope scattering, and wave-like tunnelling between branches, on forces from r²SCAN+rVV10", "program": "The DFT code, phono3py 4.13 and FourPhonon 1.3, with our own scripts for the force constants", "known_error": "In our tests near 300 K, some in PBEsol, crystals that were too anharmonic for this method or had imaginary modes came out at 0.3 to 4 times the measured value."}, "notes": ["Se and S are ordered here on sites with like surroundings, over which a real sample may mix them at random. The conductivity is the ordered model's. Scattering by disorder is left out, so the disordered alloy's may be several times lower, above all where it mixes unlike masses.", "An element's sites are numbered in the order in which the structure lists them.", "Wavevectors q are in the reciprocal axes of the conventional cell.", "The remaining notes are on the crystal's structure and ground state.", "r²SCAN+rVV10 puts Cu's and Ag's filled d levels too high, so such a compound's gap is typically 0.6 to 1.1 eV too narrow, and can close."], "caution": "Some of these results are doubtful; see the notes after them.", "values": {"conductivity_W_per_m_K": null}, "structure": {"cell": {"a": 8.347, "b": 8.773, "c": 6.051}, "sites": [["Ag", "2a", 0, 0, 0], ["Ag", "4c", 0.25, 0.25, 0.4981], ["Nb", "2a", 0, 0, 0.4995], ["Se", "4d", 0.2452, 0, 0.7348], ["S", "4e", 0, 0.2163, 0.2748]], "relaxed_in": "r²SCAN+rVV10", "starting_structure": "a calculated one from the Open Quantum Materials Database"}, "ground_state": {"method": "r²SCAN+rVV10", "program": "dft", "energy_above_hull_meV_per_atom": 60, "magnetic_order": "none"}, "notes_on_the_results": {"notes": ["The conductivity isn't settled, since at 600 K the calculated widths of its phonons are on average 9.4% of their frequencies, and we trust this perturbation theory only up to 8%. Without four-phonon scattering, whose calculated rates are unsure once they are so high, the mean width would be 4.4%. The fitted force constants give no imaginary phonon.", "The solution itself came to 0.73 W/(m K), as a mean over directions. That and the figures below may be far off, and count as no values. In our tests, crystals that were too anharmonic mostly came out at 0.4 to 0.9 times their measured conductivities, but CuI at 4 times. The force constants were fitted to the forces in 178 randomly displaced supercells, with Born charges found by perturbation theory with r²SCAN.", "By direction, the solution came to 0.66 W/(m K) along a, 0.76 along b and 0.76 along c.", "The heat capacity is 1.47 MJ/(m³ K). In displacements as large as classical thermal motion's, the cubic forces are 30% of the harmonic ones. The strongest bonds set that figure, which says little of a loosely held atom. Over all the modes, most of which carry little heat, the phonons' widths are on average 9.4% of their frequencies, and would be 4.4% without four-phonon scattering. Four-phonon collisions make 47% of the scattering of those that carry the heat.", "Half of the heat is carried by phonons below 20 cm⁻¹, and nine tenths below 49, in a spectrum that reaches 395 and whose widest gap runs from 296 to 385. Half is carried by free paths of over 23 nm, in modes that hold 0.47% of the heat capacity. Half is carried by phonons that are faster than 1.6 km/s, and half by those that live longer than 13 ps. These medians follow whichever modes still carry the heat, so more scattering can raise them.", "By frequency, in steps of 10 cm⁻¹ from zero, the shares of the heat are 10, 41, 25, 6, 9 and 7%, with 2% above 60. By branch, counted from the lowest at each wavevector, the first 6 carry 24, 31, 27, 4, 6 and 6%, and the other 18 together 2%.", "These are the 8 modes with the largest shares of the heat on this mesh of 1,386 wavevectors, each with its number of equivalent wavevectors, its frequency, speed and lifetime, and their joint share: branch 3 at q = (0, 1/7, 0), ×2, 16 cm⁻¹, 2.9 km/s, 50 ps, 3.8%; branch 3 at q = (0, 0, 1/11), ×2, 17 cm⁻¹, 3.2 km/s, 40 ps, 3.5%; branch 3 at q = (1/9, 0, 1/11), ×4, 18 cm⁻¹, 2.8 km/s, 32 ps, 3.4%; branch 3 at q = (0, 1/7, 1/11), ×4, 20 cm⁻¹, 2.6 km/s, 30 ps, 3.0%; branch 3 at q = (1/9, 0, 0), ×2, 13 cm⁻¹, 2.8 km/s, 54 ps, 2.8%; branch 2 at q = (1/9, 1/7, 1/11), ×8, 17 cm⁻¹, 2.3 km/s, 20 ps, 2.7%; branch 3 at q = (1/9, 1/7, 1/11), ×8, 25 cm⁻¹, 2.8 km/s, 13 ps, 2.6%; branch 2 at q = (1/9, 1/7, 0), ×4, 9 cm⁻¹, 1.4 km/s, 81 ps, 2.2%. The modes nearest Γ also stand for the longer waves that the mesh misses, so their shares, and those of the lowest frequencies, depend on the mesh. The four-phonon rates are sampled at random, so the lifetime and share of a mode that is scattered mostly that way can be far off.", "It would be 102% higher without four-phonon scattering, the same with one isotope of each element, and 1% lower by relaxation times, which treat every collision as resisting the flow. The rise without four-phonon scattering is more than those collisions' share suggests, partly since it rests on modes with little other scattering, which are sampled coarsely. Tunnelling between modes gives 15% of it, or 0.11 W/(m K), which is left out of the shares of the heat above. Our own correction for the longest sound waves, which phono3py's mesh samples poorly, gives 12% of the conductivity. In grains of 100 nm, whose walls scatter every phonon, it is 0.56 W/(m K), or 77% as much. That includes 0.11 W/(m K) of tunnelling, which was calculated again with the walls' scattering added to the modes' widths. Of the heat in those grains, tunnelling aside, half is carried below 23 cm⁻¹ and nine tenths below 52, and the lowest three branches carry 75%. With tunnelling, the conductivity within such a grain is 0.53 W/(m K) along a, 0.59 along b and 0.57 along c. Tunnelling isn't calculated again for the mean values without four-phonon scattering and with one isotope of each element, but is held at 0.11 W/(m K).", "By the fitted force constants, the lowest optical mode at Γ is 37 cm⁻¹, with 77% of its kinetic energy on Ag (43% on Ag2 and 34% on Ag1) and 20% on Se; and the lowest mode of the waves that double the cell, at the zone-boundary point q = (1, 0, 0), is 13 cm⁻¹, with 74% of its kinetic energy on Ag (74% on Ag2) and 19% on Se. Under 40 cm⁻¹ the fit can be off by tens of cm⁻¹, and can hide a weak instability. A mode can be low because its atoms are heavy, so these shares needn't show which atom is held most loosely.", "At 600 K its phonons are strongly damped. Heat then also shifts their frequencies, which is left out, and can change the value by a third or more.", "A separate calculation of its harmonic spectrum, by frozen waves, found no imaginary mode at its own wavevectors."]}, "run_times": {"this_property": ["Drawing of randomly displaced supercells: 2 s on 4 vCPUs (AMD EPYC).", "r²SCAN+rVV10 single point, 142 runs: from 8 s (24 atoms, 12 k-points) to 21 s (40 atoms, 16 k-points) on 16 vCPUs (AMD EPYC), summing to 28 min.", "r²SCAN+rVV10 single point, 40 runs: from 15 s (24 atoms, 2×2×2 k-mesh) to 30 s (32 atoms, 6 k-points) on 4 vCPUs (AMD EPYC), summing to 13 min.", "r²SCAN DFPT permittivity and Born charges with their ground state (8 atoms, 105 k-points, further k-points of its own for the field's response): 22 s on 16 vCPUs (AMD EPYC).", "phono3py and FourPhonon, phonon Boltzmann transport with three-phonon scattering and randomly sampled four-phonon processes, after a fit of force constants to given forces (8 atoms, 1,386 three-phonon q-points): 3.1 min on 16 vCPUs (AMD EPYC).", "Together these used 9.3 vCPU-hours."]}}